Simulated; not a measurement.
{"formula": "La2TiN3", "space_group": "C2/c", "property": "Bader charges", "method": {"name": "r²SCAN, with Bader's analysis of the density", "program": "our DFT code", "known_error": "In our tests on over 100 crystals, our DFT code's and VASP's mean charges of an element differed by 0.01 e in the median, and by about 0.3 e at most, in perchlorates, where our DFT code's match a calculation with all the electrons."}, "notes": ["Sites are numbered by element in the order of the structure's list, and are given only where an element's atoms differ by 0.05 e or more.", "A Bader charge is not an oxidation state: in a salt it's usually smaller, and in an alloy it also counts how the atoms share the space.", "Our own script averages the atoms' charges, and gives any maximum of the density on a bond between two like atoms of a non-metal or metalloid to those atoms.", "Electrons between the atoms, as in an electride, count as an atom's unless the density has a maximum there."], "values": {"mean_charges_e": {"La": 1.72, "Ti": 1.82, "N": -1.75}, "charges_of_unlike_sites_e": {"N1": -1.8, "N2": -1.73, "N3": -1.78, "N4": -1.72}, "mean_basin_volumes_Å3": {"La": 20.3, "Ti": 8.8, "N": 15.7}}, "structure": {"cell": {"a": 5.664, "b": 11.15, "c": 12.224, "beta": 93}, "sites": [["La", "8f", 0.2312, 0.1129, 0.4273], ["La", "8f", 0.2281, 0.2009, 0.852], ["Ti", "8f", 0.2204, 0.4975, 0.8319], ["N", "4e", 0, 0.6142, 0.25], ["N", "4e", 0, 0.9966, 0.25], ["N", "8f", 0.1775, 0.3334, 0.3716], ["N", "8f", 0.2159, 0.0973, 0.0408]], "relaxed_in": "r²SCAN", "starting_structure": "a calculated one from the Alexandria database"}, "ground_state": {"method": "r²SCAN", "program": "our DFT code", "energy_above_hull_meV_per_atom": 23, "magnetic_order": "none"}, "run_times": {"this_property": ["Our DFT code, r²SCAN single point with Bader charges (24 atoms, 240 k-points): 29 s on 16 vCPUs (AMD EPYC)."]}}